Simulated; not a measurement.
{"formula": "MgAg5Au5", "space_group": "P-1", "property": "plasma frequency and Fermi velocity", "method": {"name": "r²SCAN", "program": "The DFT code and BoltzTraP2 26.3.1", "known_error": "In our tests on 28 metals, its plasma frequencies missed the measured ones by 13% in the median and were mostly too high, most of all in the magnets Fe and FeSn, at 1.7 and 2.6 times the measured."}, "notes": ["BoltzTraP2 interpolated the bands from 1497 irreducible k-points. The sums over the Fermi surface are at 300 K, without spin–orbit coupling. The plasma frequency is Drude's, unscreened. All electrons are taken to have one mean free path λ, which isn't calculated. Correlations that make electrons heavier are left out."], "values": {"plasma_frequency_eV": 6.06, "rms_fermi_velocity_1e5_m_per_s": 10.4, "resistivity_times_mean_free_path_1e-16_ohm_m2": 14.8, "lowest_plasma_frequency_eV": 5.39, "highest_plasma_frequency_eV": 6.69, "resistivity_times_mean_free_path_along_best_axis_1e-16_ohm_m2": 12.4, "resistivity_times_mean_free_path_along_worst_axis_1e-16_ohm_m2": 17.7}, "structure": {"cell": {"a": 5.589, "b": 5.657, "c": 6.749, "alpha": 76.35, "beta": 78.16, "gamma": 78.65}, "sites": [["Mg", "1a", 0, 0, 0], ["Ag", "1c", 0, 0.5, 0], ["Ag", "2i", 0.1448, 0.154, 0.3445], ["Ag", "2i", 0.3615, 0.7737, 0.6914], ["Au", "1d", 0.5, 0, 0], ["Au", "2i", 0.2332, 0.6525, 0.3004], ["Au", "2i", 0.2834, 0.2981, 0.673]], "relaxed_in": "r²SCAN", "starting_structure": "a calculated one from the Alexandria database"}, "ground_state": {"method": "r²SCAN", "program": "dft", "energy_above_hull_meV_per_atom": 99, "magnetic_order": "none"}, "notes_on_the_results": {"notes": ["The plasma frequency is 6.69 eV at 9° from [01−1], 6.02 at 19° from the normal to the bc plane and 5.39 at 12° from [111], with a root mean square of 6.06. On their own k-mesh, these sums have 0.24 states per eV and atom at the Fermi level.", "The resistivity times λ is 12.4 × 10⁻¹⁶ Ω m² at 13° from [01−1], 15.3 at 20° from the normal to the bc plane and 17.7 at 14° from [111], with a harmonic mean of 14.8."]}, "run_times": {"this_property": ["r²SCAN single point with band energies, 7 runs (11 atoms, 245 k-points): from 18 s (bands at 320 k-points) to 44 s (bands at 499 k-points) on 16 vCPUs, summing to 3.5 min.", "BoltzTraP2, band interpolation and Boltzmann transport, 3 runs (11 atoms, 6 bands): from 14 s (203 irreducible k-points) to 17 s (1,497 irreducible k-points) on 4 vCPUs (Intel Xeon), summing to 46 s.", "Together these used 60 vCPU-minutes."]}}